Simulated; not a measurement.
{"formula": "MgRu6Si5", "space_group": "Immm", "property": "electric field gradients and quadrupole couplings", "method": {"name": "r²SCAN", "program": "dft", "known_error": "In our tests on 74 crystals, 83 quadrupole couplings of various elements lay typically 10% from the measured ones, and within 25% four times in five, though small ones can be far off."}, "notes": ["The gradients are for atoms at rest. Vzz is the tensor's principal value of largest size. A coupling is the size of eQVzz/h, for the isotope's tabulated quadrupole moment Q (Stone, IAEA, INDC(NDS)-0833, 2021). A site's number counts its element's sites in the structure's order."], "caution": "Some of these results are doubtful; see the notes after them.", "values": {"sites": {"Mg": {"Vzz_1e21_V_per_m2": 0.24, "asymmetry": 0.72, "Vzz_axis": "along c", "isotope": "25Mg", "quadrupole_coupling_size_MHz": 1.16, "highest_NQR_line_MHz": 0.32}, "Ru1": {"Vzz_1e21_V_per_m2": 2.08, "asymmetry": 0.99, "isotope": "101Ru", "quadrupole_coupling_size_MHz": 23.1, "highest_NQR_line_MHz": 6.12}, "Ru2": {"Vzz_1e21_V_per_m2": 1.06, "asymmetry": 0.02, "isotope": "101Ru", "quadrupole_coupling_size_MHz": 11.8, "highest_NQR_line_MHz": 3.53}, "Si1": {"Vzz_1e21_V_per_m2": -2.08, "asymmetry": 0.84}, "Si2": {"Vzz_1e21_V_per_m2": -0.23, "asymmetry": 0.32}, "Si3": {"Vzz_1e21_V_per_m2": -1.2, "asymmetry": 0.79}}}, "structure": {"cell": {"a": 4.142, "b": 5.873, "c": 12.381}, "sites": [["Mg", "2a", 0, 0, 0], ["Ru", "4h", 0, 0.2363, 0.5], ["Ru", "8l", 0, 0.2584, 0.1723], ["Si", "2d", 0.5, 0, 0.5], ["Si", "4i", 0, 0, 0.3319], ["Si", "4j", 0.5, 0, 0.161]], "relaxed_in": "r²SCAN", "starting_structure": "a calculated one from the Alexandria database"}, "ground_state": {"method": "r²SCAN", "program": "dft", "energy_above_hull_meV_per_atom": 0, "magnetic_order": "none"}, "notes_on_the_results": {"notes": ["At Ru1, Ru2, Si1, Si2 and Si3, a coarser mesh of k-points may change the gradient by up to a quarter, or by 0.04 × 10²¹ V/m² where it is small.", "Where the asymmetry is near 1, Vzz's sign and axis say little."]}, "run_times": {"this_property": ["r²SCAN single point with electric field gradients (12 atoms, 1,280 k-points): 12 s on 16 vCPUs (AMD EPYC).", "r²SCAN single point with electric field gradients (12 atoms, 576 k-points): 20 s on 4 vCPUs (AMD EPYC).", "Together these used 4.5 vCPU-minutes."]}}